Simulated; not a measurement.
{"step": "cyclo[CH(SiH)CHCHCHCH]* → cyclo[CH(Si)CHCHCHCH]* + H*", "face": "Ti₅Si₃(0001)", "about": "Part of a network of reactions for the thermal atomic layer deposition of Ti5Si3 on itself. The slab was cut from the crystal at rev-vdW-DF2's lattice (a = 7.444, c = 5.105 Å), and is 7.7 Å thick, with its lowest 53% of atoms held and Si and Ti outermost. In rev-vdW-DF2 it had the lowest surface energy of 13 endings of 3 low-index faces that aren't polar, each in its smallest cell, at chemical potentials midway between those of the film's equilibria with its two neighbouring solids. It's a magnet in rev-vdW-DF2, with up to 0.3 μB on an atom, and the learned potentials that proposed its structures take no spin. In rev-vdW-DF2's tests of this slab with Cl, CO and an adatom, a finer k-mesh than the energies' moved an energy of adsorption by up to 0.005 eV (0.2%), and more held layers by 0.08 eV (3.8%), where the percentages are of those energies' mean size. The moments lie in the slab's held underside, and the calculated crystal has none. They vary by a few μB a cell with the method and the k-mesh, at little cost in energy. r²SCAN+rVV10 would make the clean slab a stronger magnet, and 10 meV an atom lower than without spin, but that state isn't used.", "method": "Plane-wave PAW DFT in our DFT code. rev-vdW-DF2 made the structures and vibrations, from starts that learned potentials proposed, and r²SCAN+rVV10, optB88-vdW and RPBE are single points on those structures. optB88-vdW is close kin to rev-vdW-DF2, so their agreement shows little, and RPBE has no dispersion, so it binds large fragments too weakly. A star marks what is adsorbed. Each fragment is alone in its cell on a clean face, where a film that grows is crowded and rough. Energies are electronic, with no zero-point energy unless they say so. The slab is Ti54Si36, with its lowest 48 atoms held, in a cell of 1.44 nm² by 25 Å, with a dipole correction. Its k-mesh is 2×2 shifted for structures and 3×3 shifted for energies, which are extrapolated from a Gaussian smearing of 0.2 eV. Each energy had a search for lower electronic states. rev-vdW-DF2's also tested for a magnet, and the other methods have spin only where it found one. Wavenumbers are with the slab held still, so by the reduced mass the stretch of a bond to one of its atoms is too low, by up to about half where that atom is much the lighter. Reactants and products are each at their lowest found, and apart, from runs that aren't among those timed here. Atoms count as bonded within 1.22 times the sum of their covalent radii plus 0.1 Å, and hollows of different stacking aren't told apart.", "search": "The learned potential PET-MAD began 18 scans and 40 guesses with the bonds half made, and refined the lowest, which it also tried at 24 other places. Another learned potential climbed from 32 copies of the lowest tops. A second search began from a low pose of cyclo[CH(SiH)CHCHCHCH]* that DFT had relaxed, and DFT also tried pulling that apart. DFT tried 4 of the lowest paths, and a lower one may exist. Moves between sites and conformers are taken to be faster than the step. One calculator jumped between all these structures, which is the likely cause of any warning on its trajectory's energy.", "known_errors": ["Against 15 barriers of small molecules on Ru, Rh, Ir and NiAl, derived from measurements (three are those of functionals that match molecular beams, one of them RPBE), the mean absolute error was 0.41 eV (46% of the mean size) in rev-vdW-DF2, 0.50 (55%) in r²SCAN+rVV10, 0.35 (39%) in optB88-vdW and 0.16 (18%) in RPBE. On average rev-vdW-DF2 put the 7 from the gas 0.56 eV (77%) too low, the 5 splittings on the surface 0.29 eV (31%) too low and the 3 recombinations 0.28 eV (22%) too high. In rev-vdW-DF2, 29 differences between them of over 0.2 eV (0.87 on average) were 58% off, and 86% had the right sign. So rev-vdW-DF2 missed our pass mark (0.2 eV and 25%, with differences under 50% off and 85% right in sign). RPBE met it. Trends between faces are barely tested. No measured case had a halogen, a precursor or a large ligand, or was on Mo or a silicide.", "A random 162 steps were searched again on PET-MAD alone, about three times as hard and from another seed. In rev-vdW-DF2 its top was over 0.1 eV lower (about 14% of a typical barrier) in 24, and that much higher in 11. Only 10 of the lower ones were converged saddles that lead to the products, and those were at most 0.5 eV lower.", "As a test of the program alone, VASP made r²SCAN+rVV10 single points on the same structures for 1099 steps of smaller fragments without spin. Its barriers differed from our DFT code's by a mean 0.004 eV (0.6% of their mean size), and by at most 0.03."], "outcome": "The top is a saddle that was converged on DFT's forces, with a negative curvature along its mode. DFT relaxations from its two sides gave the structures before and after it. Those could stop at 0.05 eV/Å, so either may be a shelf and no true minimum.", "top_above_the_reactants_eV": {"rev-vdW-DF2": 0.57, "r²SCAN+rVV10": 0.66, "optB88-vdW": 0.66, "RPBE": 0.6, "range": "0.09 eV, 14% of their mean size (0.09 eV without RPBE)"}, "reaction_energy_eV": {"rev-vdW-DF2": -0.84, "r²SCAN+rVV10": -0.89, "optB88-vdW": -0.84, "RPBE": -0.83, "range": "0.06 eV, 7% of their mean size (0.05 eV without RPBE)", "signs": "agree"}, "rates": {"about": "By transition-state theory, at kT/h over the highest in free energy of the top and the two sides, with no tunnelling, diffusion or count of equivalent paths. Where two fragments meet, a constant is per site, and is to be multiplied by both coverages. The adsorbate's atoms vibrate harmonically on a rigid slab, with imaginary modes and those under 50 cm⁻¹ raised to that, which understates the entropy of what is loosely bound.", "°C": [200, 300, 400], "forward": {"rev-vdW-DF2_zero_point_change_to_the_top_eV": -0.06, "rev-vdW-DF2_prefactor_over_the_top_at_300_°C_per_s": "1.3e+13", "log10_rate_constant_per_s": {"rev-vdW-DF2": [7.5, 8.6, 9.3], "r²SCAN+rVV10": [6.7, 7.8, 8.7], "optB88-vdW": [6.6, 7.8, 8.6], "RPBE": [7.2, 8.3, 9.1], "range": [0.9, 0.8, 0.7], "range_without_RPBE": [0.9, 0.8, 0.7]}}, "backward": {"rev-vdW-DF2_zero_point_change_to_the_top_eV": -0.04, "rev-vdW-DF2_prefactor_over_the_top_at_300_°C_per_s": "6.6e+12", "log10_rate_constant_per_s": {"rev-vdW-DF2": [-1.9, 0.7, 2.6], "r²SCAN+rVV10": [-3.2, -0.4, 1.6], "optB88-vdW": [-2.9, -0.1, 1.9], "RPBE": [-2.1, 0.6, 2.5], "range": [1.3, 1.1, 1.0], "range_without_RPBE": [1.3, 1.1, 1.0]}}}, "in_rev-vdW-DF2": {"apart": {"cyclo[CH(SiH)CHCHCHCH]*": "Si to 1 Si and 3 Ti; H to 1 Ti; C to 1 Ti (×2); C to 3 Ti", "H*": "H to 3 Ti", "cyclo[CH(Si)CHCHCHCH]*": "Si to 1 Si and 3 Ti; C to 1 Ti (×2); C to 3 Ti; H to 1 Ti"}, "along_the_path": {"before": {"eV_against_the_top_on_the_structures_mesh": -0.28, "parting_Si1–H2_Å": 1.63, "bonded": "Si to 2 Si and 2 Ti; H to 1 Ti; C to 1 Si and 2 Ti; C to 3 Ti; C to 1 Ti (×2)"}, "top": {"eV_against_the_top_on_the_structures_mesh": 0.0, "parting_Si1–H2_Å": 2.37, "bonded": "Si to 3 Si and 3 Ti; H to 1 Ti; C to 1 Si and 1 Ti; C to 2 Ti; C to 1 Ti (×2)"}, "after": {"eV_against_the_top_on_the_structures_mesh": -0.03, "parting_Si1–H2_Å": 2.72, "bonded": "Si to 2 Si and 3 Ti; H to 1 Si and 1 Ti; C to 1 Si and 1 Ti; C to 2 Ti; C to 1 Ti (×2)"}}, "at_the_top": {"bonds_to_the_slab_Å": {"Si1–Ti(s)": [2.48, 2.83, 3.14], "Si1–Si(s)": [2.48, 2.52, 2.83], "H2–Ti(s)": [1.8], "C5–Si(s)": [2.07], "C5–Ti(s)": [2.47], "C7–Ti(s)": [2.28, 2.44], "C9–Ti(s)": [2.35], "C11–Ti(s)": [2.39]}, "own_bonds_Å": {"Si1–C3": 2.03, "C3–C5": 1.56, "C5–C7": 1.53, "C7–C9": 1.46, "C3–C11": 1.5, "C9–C11": 1.4}, "bader_charge_e": "not given, as its basins were doubtful", "work_function_eV": {"clean": 4.54, "with_it": 4.13}, "d_band_centre_of_the_bonded_atoms_when_clean_eV": 1.0, "moment_of_the_cell_μB": {"clean": 2.07, "with_it": 1.14}, "largest_move_of_a_slab_atom_Å": 0.21, "wavenumbers_cm-1": "124i 112 136 161 224 230 277 302 337 404 500 511 579 680 722 756 761 820 841 894 949 986 1001 1027 1069 1104 1195 1224 1313 1401 1449 2868 2912 2998 3099 3123", "structure_Å": "Si1 0.00 0.00 1.15; H2 -0.45 -2.31 1.39; C3 -1.67 -0.11 2.29; H4 -1.35 -0.45 3.30; C5 -2.71 -1.09 1.66; H6 -2.76 -2.05 2.18; C7 -4.05 -0.34 1.59; H8 -4.96 -0.87 1.93; C9 -3.79 0.98 2.13; H10 -4.57 1.69 2.42; C11 -2.42 1.19 2.32; H12 -1.99 2.11 2.70; Ti(s) -0.16 -0.19 -1.32; Ti(s) 1.98 1.60 -0.09; Ti(s) -2.83 0.75 0.00; Si(s) 2.01 -1.05 0.07; Si(s) -1.85 -1.72 -0.12; Si(s) -0.49 2.13 -0.03; Ti(s) 0.34 -2.95 -0.09; Ti(s) -4.47 -1.93 -0.21"}}, "doubts": ["Some of these results are doubtful; see the notes after them."], "notes_on_the_results": {"doubts": ["cyclo[CH(SiH)CHCHCHCH]* has no spin in r²SCAN+rVV10, which would make the slab a stronger magnet. Its energy includes rev-vdW-DF2's change with spin less the clean slab's, of -0.03 eV.", "cyclo[CH(SiH)CHCHCHCH]* had the program's warning on its electronic state: unconfirmed state.", "H* has no spin in r²SCAN+rVV10, which would make the slab a stronger magnet. Its energy includes rev-vdW-DF2's change with spin less the clean slab's, of -0.03 eV.", "H* had the program's warning on its electronic state: changed order, unconfirmed state.", "cyclo[CH(Si)CHCHCHCH]* has no spin in r²SCAN+rVV10, which would make the slab a stronger magnet. Its energy includes rev-vdW-DF2's change with spin less the clean slab's, of -0.02 eV.", "cyclo[CH(Si)CHCHCHCH]* had the program's warning on its electronic state: unconfirmed state.", "The top has no spin in r²SCAN+rVV10, which would make the slab a stronger magnet. Its energy includes rev-vdW-DF2's change with spin less the clean slab's, of -0.03 eV.", "The top had the program's warning on its electronic state: unconfirmed state."]}, "run_times": ["a search for a fragment's poses with the learned potential PET-MAD (102 atoms): 1,027 s on 16 vCPUs (Intel Xeon).", "a search for a step's saddles with the learned potential PET-MAD, 2 runs (102 atoms): 1,771 to 2,442 s each on 16 vCPUs (AMD EPYC, Intel Xeon).", "rev-vdW-DF2 search for a saddle and its ends in our DFT code, with the learned potential PET-MAD choosing the steps, 4 runs (102 atoms): 2,090 to 6,040 s each on 16 vCPUs (Intel Xeon).", "rev-vdW-DF2 relaxation of a slab in our DFT code (90 atoms): 360 s on 16 vCPUs (AMD EPYC).", "rev-vdW-DF2 single point on a slab in our DFT code, with a search for lower electronic states, 4 runs (90 to 102 atoms): 38 to 9,352 s each on 16 vCPUs (AMD EPYC, Intel Xeon).", "r²SCAN+rVV10 single point on a slab in our DFT code, with a search for lower electronic states, 2 runs (90 to 102 atoms): 334 to 435 s each on 16 vCPUs (Intel Xeon).", "optB88-vdW single point on a slab in our DFT code, with a search for lower electronic states (90 atoms): 889 s on 16 vCPUs (AMD EPYC).", "RPBE single point on a slab in our DFT code, with a search for lower electronic states (90 atoms): 1,175 s on 16 vCPUs (AMD EPYC).", "searches for saddles and their ends with a learned potential, and not DFT (102 atoms): 24 s on one shared H100.", "rev-vdW-DF2 single point on a slab in our DFT code, with a search for lower electronic states (102 atoms): 797 s on 32 vCPUs (AMD EPYC).", "optB88-vdW single point on a slab in our DFT code, with a search for lower electronic states (102 atoms): 2,010 s on 32 vCPUs (Intel Xeon).", "RPBE single point on a slab in our DFT code, with a search for lower electronic states (102 atoms): 505 s on 32 vCPUs (AMD EPYC).", "rev-vdW-DF2 force constants of an adsorbate by finite differences in our DFT code, 2 runs (102 atoms): 978 to 4,312 s each on 16 vCPUs (AMD EPYC, Intel Xeon)."]}